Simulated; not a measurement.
{"formula": "Bi3BS6", "space_group": "Cmc2_1", "property": "orbital make-up of the electronic states", "method": {"name": "r²SCAN, with Löwdin's projections of the states", "program": "our DFT code", "known_error": "In our tests on 61 crystals, our DFT code and VASP agreed within 0.05 eV on a centre and 1 point on a share nine times in ten, but another choice of orbitals often changes a share by 10 to 60% of itself, and typically moves a centre by 0.1 eV, or by 0.3 for an early metal's d and 0.7 for a metal's p."}, "notes": ["Our DFT code projects the states on free atoms' orbitals, made orthogonal by Löwdin's method, and our own script averages over energy, so counts and shares are approximate.", "A shell's centre is the mean energy of the middle 80% of its filled states, over all its element's atoms, and its marks are the means around their 10% and 90% points. Its count includes its share of the bonds, so a formally empty shell has one too.", "Energies are from the valence-band top, and states are counted down to −17 eV. A shell may have gaps between its marks, so its centre is a mean and needn't be a level. Weight in a distant band can pull a mark far out, and the centre too.", "The shares of the highest filled and the lowest empty state are means over any states that are degenerate with them. Those within 0.3 eV can differ, since a flatter band nearby can outweigh that state.", "The rest of the states lies in shells that aren't named, such as most elements' outer s, or in no orbital, as between the atoms.", "These states are calculated without spin–orbit coupling, which would split Bi 6p.", "The remaining notes are on the crystal's structure and ground state.", "Without spin–orbit coupling, the gap in r²SCAN of a compound of Pb, Bi or Po can be far wider than the real one, as it is in PbTe and Bi₂Te₃.", "With spin–orbit coupling a gap in r²SCAN is usually too narrow, so it needn't be nearer the real one than the gap without."], "values": {"filled_shells": {"Bi 6s": {"electrons_per_atom": 2.0, "centre_eV": -9.97, "lower_mark_eV": -13.4, "upper_mark_eV": -3.2}, "Bi 6p": {"electrons_per_atom": 2.1, "centre_eV": null, "lower_mark_eV": null, "upper_mark_eV": -1.6}, "B 2p": {"electrons_per_atom": 2.3, "centre_eV": null, "lower_mark_eV": null, "upper_mark_eV": -2.5}, "S 3p": {"electrons_per_atom": 4.6, "centre_eV": -2.35, "lower_mark_eV": -5.7, "upper_mark_eV": -0.5}}, "shares_within_0.3_eV_of_the_valence_band_top_percent": {"S 3p": 89, "Bi 6s": 7, "Bi 6p": 2, "the rest": 2}, "shares_within_0.3_eV_of_the_conduction_band_bottom_percent": {"Bi 6p": 63, "S 3p": 17, "B 2p": 3, "the rest": 17}, "shares_of_the_highest_filled_state_percent": {"S 3p": 95, "Bi 6s": 3, "Bi 6p": 1, "the rest": 1}, "shares_of_the_lowest_empty_state_percent": {"Bi 6p": 68, "S 3p": 10, "B 2p": 2, "the rest": 20}}, "structure": {"cell": {"a": 10.808, "b": 13.447, "c": 6.423}, "sites": [["Bi", "4a", 0, 0.1059, 0], ["Bi", "8b", 0.1842, 0.3932, 0.0679], ["B", "4a", 0, 0.3053, 0.6242], ["S", "4a", 0, 0.2889, 0.3272], ["S", "4a", 0, 0.44, 0.734], ["S", "8b", 0.1474, 0.2451, 0.7522], ["S", "8b", 0.16, 0.0232, 0.2939]], "relaxed_in": "r²SCAN", "starting_structure": "a calculated one from the Alexandria database"}, "ground_state": {"method": "r²SCAN", "program": "our DFT code", "energy_above_hull_meV_per_atom": 73, "magnetic_order": "none"}, "notes_on_the_results": {"notes": ["Part of Bi 6p lies far down, among the s bands, which pull its lower mark down to −11.5 eV, and can pull its centre too, which comes out at −4.12 eV, so neither is given as a value.", "Part of B 2p lies far down, among the s bands, which pull its lower mark down to −12.7 eV, and can pull its centre too, which comes out at −6.70 eV, so neither is given as a value."]}, "run_times": {"this_property": ["Our DFT code, r²SCAN single point with density of states (20 atoms, 36 k-points, 441-point k-mesh for the density of states): 55 s on 16 vCPUs (AMD EPYC)."]}}